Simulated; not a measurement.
{"formula": "MoP3O9", "space_group": "Cc", "property": "orbital make-up of the electronic states", "method": {"name": "r²SCAN+U (U = 2.7 eV on Mo), with Löwdin's projections of the states", "program": "our DFT code", "known_error": "In our tests on eleven compounds of Cr to Ni, VASP's U, which acts on other orbitals than our DFT code's, gave the d states 1 to 9 points more of the valence edge, in one made the lowest empty state another band's, and moved the d states' centre up by up to 0.4 eV and the anion's p down by up to 0.6 in the five where those were compared, while another choice of orbitals often changes a share by 10 to 60% of itself."}, "notes": ["Our DFT code projects the states on free atoms' orbitals, made orthogonal by Löwdin's method, and our own script averages over energy, so counts and shares are approximate.", "A shell's centre is the mean energy of the middle 80% of its filled states, over all its element's atoms, and its marks are the means around their 10% and 90% points. Its count includes its share of the bonds, so a formally empty shell has one too.", "Energies are from the valence-band top, and states are counted down to −12 eV. A shell may have gaps between its marks, so its centre is a mean and needn't be a level. Weight in a distant band can pull a mark far out, and the centre too.", "The U lowers the filled states of the shell that it acts on and raises the empty ones, so these figures depend on its size.", "The shares of the highest filled and the lowest empty state are means over any states that are degenerate with them. Those within 0.3 eV can differ, since a flatter band nearby can outweigh that state.", "The rest of the states lies in shells that aren't named, such as most elements' outer s, or in no orbital, as between the atoms. Most metals' empty p shells aren't projected on, so their neighbours' counts and shares take in part of that weight.", "The remaining notes are on the crystal's structure and ground state.", "The gap in r²SCAN+U may be too narrow, but a U on Mo or W can also open a gap in a crystal that is really a metal.", "r²SCAN+U can choose the wrong magnetic order, or give one to a crystal that really has none."], "caution": "Some of these results are doubtful; see the notes after them.", "values": {"filled_shells": {"Mo 4d": {"electrons_per_atom": 4.0, "centre_eV": -2.53, "lower_mark_eV": -7.0, "upper_mark_eV": -0.1}, "P 3p": {"electrons_per_atom": 1.0, "centre_eV": -7.0, "lower_mark_eV": -10.7, "upper_mark_eV": -3.3}, "O 2p": {"electrons_per_atom": 4.9, "centre_eV": -4.52, "lower_mark_eV": -8.1, "upper_mark_eV": -2.2}}, "shares_within_0.3_eV_of_the_valence_band_top_percent": {"Mo 4d": 61, "O 2p": 33, "P 3p": 2, "the rest": 3}, "shares_within_0.3_eV_of_the_conduction_band_bottom_percent": {"Mo 4d": 78, "O 2p": 6, "P 3p": 5, "the rest": 11}, "shares_of_the_highest_filled_state_percent": {"Mo 4d": 59, "O 2p": 37, "P 3p": 1, "the rest": 3}, "shares_of_the_lowest_empty_state_percent": {"Mo 4d": 69, "O 2p": 6, "P 3p": 4, "the rest": 20}}, "structure": {"cell": {"a": 13.539, "b": 19.635, "c": 9.664, "beta": 127.17}, "sites": [["Mo", "4a", 0, 0.0785, 0], ["Mo", "4a", 0.0027, 0.4108, 0.0023], ["Mo", "4a", 0.4809, 0.2563, 0.9654], ["P", "4a", 0.1342, 0.195, 0.3069], ["P", "4a", 0.1359, 0.1362, 0.8156], ["P", "4a", 0.1475, 0.4734, 0.8365], ["P", "4a", 0.2237, 0.3587, 0.7058], ["P", "4a", 0.253, 0.3096, 0.2576], ["P", "4a", 0.2663, 0.0241, 0.7766], ["P", "4a", 0.3445, 0.1376, 0.6524], ["P", "4a", 0.3482, 0.1979, 0.1508], ["P", "4a", 0.3573, 0.4687, 0.6729], ["O", "4a", 0.0244, 0.2134, 0.2991], ["O", "4a", 0.0384, 0.107, 0.8247], ["O", "4a", 0.0501, 0.465, 0.8616], ["O", "4a", 0.0949, 0.1678, 0.649], ["O", "4a", 0.1073, 0.1637, 0.1469], ["O", "4a", 0.1291, 0.3125, 0.5661], ["O", "4a", 0.1331, 0.469, 0.2258], ["O", "4a", 0.1352, 0.3314, 0.0902], ["O", "4a", 0.1518, 0.0089, 0.1276], ["O", "4a", 0.1569, 0.4037, 0.7632], ["O", "4a", 0.2173, 0.1438, 0.4636], ["O", "4a", 0.2164, 0.1903, 0.9672], ["O", "4a", 0.2253, 0.258, 0.3593], ["O", "4a", 0.2375, 0.0799, 0.8673], ["O", "4a", 0.2571, 0.41, 0.6109], ["O", "4a", 0.2802, 0.4769, 0.0212], ["O", "4a", 0.3283, 0.0642, 0.7041], ["O", "4a", 0.3313, 0.2677, 0.2154], ["O", "4a", 0.338, 0.3298, 0.8652], ["O", "4a", 0.3379, 0.3622, 0.3852], ["O", "4a", 0.35, 0.1893, 0.7696], ["O", "4a", 0.3646, 0.0179, 0.4255], ["O", "4a", 0.3682, 0.1419, 0.2689], ["O", "4a", 0.3888, 0.497, 0.8382], ["O", "4a", 0.4468, 0.2097, 0.1295], ["O", "4a", 0.4503, 0.1369, 0.6436], ["O", "4a", 0.4641, 0.4453, 0.6781]], "relaxed_in": "r²SCAN+U (U = 2.7 eV on Mo)", "starting_structure": "a measured one from the Crystallography Open Database"}, "ground_state": {"method": "r²SCAN+U", "program": "our DFT code", "energy_above_hull_meV_per_atom": 0, "magnetic_order": "ferrimagnetic", "kind_of_order_is_decided_in_this_method": false}, "notes_on_the_results": {"notes": ["What a shell has below the lowest energy that is counted, as in the 2s bands of N, O and F, is left out, so its count can be short. That limit may run through a band here, so the marks and centres of P 3p may depend on it.", "The remaining notes are on the crystal's structure and ground state.", "The magnetic order is undecided, since the lowest states are too close to rank with confidence. Its opposed Mo moments are equal, as in an antiferromagnet, and it counts as ferrimagnetic only because no symmetry relates their sites."]}, "run_times": {"this_property": ["Our DFT code, r²SCAN+U single point with density of states (78 atoms, 3×3×3 k-mesh, 7×7×7 k-mesh for the density of states, spin-polarised): 58 min on 16 vCPUs (AMD EPYC)."]}}